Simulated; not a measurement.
{"film": "amorphous Ga–Zn oxide (Ga:Zn = 5:1)", "defect": "none", "method": "Plane-wave PAW DFT in VASP 6.6.1, with the potentials In_d, Ga_d_GW, Zn, O and H, at 450 eV, in a periodic amorphous cell of about 72 metal atoms, made self-consistent at the one k-point (¼, ¼, ¼). Each run begins with a rough one in PBEsol, which in a charged cell gives a BRMIX warning, as it starts from neutral atoms. Every run is a single point at a structure that r²SCAN relaxed in our DFT code, in a cell that a learned potential had quenched. r²SCAN and LAK are meta-GGAs, and HSE06 is a screened hybrid. A quadrupole coupling, as NMR sees it, is C_Q = eQV_zz/h, where V_zz is the largest principal value in size of the electric field gradient at the nucleus, with the atoms at rest and no spin. η is that tensor's asymmetry, from 0 to 1, and near 1 the sign of C_Q means little. Q is 2.85783 for ²H, −25.58 for ¹⁷O, 772 for ¹¹⁵In, 107 for ⁷¹Ga and 122 for ⁶⁷Zn, in mb (Pyykkö, Mol. Phys. 116, 1328, 2018), the last good to 8%. The cores are frozen, so their polarisation is left out. Semicore r²SCAN frees the s and p shells under the metals' d shells, with their _sv_GW potentials at 520 eV. In, Ga and Zn count as bonded to O within 2.65, 2.35 and 2.5 Å, and to H within 2.45, 2.2 and 2.25, and H to O within 1.3.", "film's_making": "The film is modelled by 8 cubic, periodic and stoichiometric cells of 174 atoms, with no surface and no hydrogen of their own. A learned potential cooled each from a melt, at 10 K/ps from 1,900 to 700 K, at no pressure. r²SCAN relaxed the cells to zero pressure, though a cube keeps a shear stress of about 1 GPa, and aged them: it put a vacancy (neutral, and +2) or a proton at each O, or a hydride beside each metal atom, relaxed, undid that and relaxed again, and kept any form that was over 0.04 eV lower with no O–O or metal–metal bond. A wider search can still find lower ones. A sputtered or ALD film isn't made so, and its structure may differ.", "known_errors": "Against PySCF's r²SCAN with all electrons in 11 small molecules, the gradients at In, Ga and Zn were on average 10 to 12% too small with the usual potentials, and 2 to 4% with semicore ones, which free the next s and p shells. With either they were about 4% too small at O, and 3% too large at H. In four cells of amorphous InGaZnO₄, semicore potentials raised In's by 10%, Ga's by 9% and Zn's by 4%. No value here is corrected for that. In five defects' cells with the usual potentials, a cutoff of 600 eV or four k-points moved an element's in r²SCAN by under 1% on average. No larger cell was tried, and no second code has repeated a film.", "lab_check": "Against seven measured couplings of Zn, Ga and O in crystalline oxides and hydroxides, r²SCAN's median miss was 20%, which misses our bar of 15%, LAK's 20% and HSE06's 18%. r²SCAN's were 20 to 26% too small at three Ga, 43% at the one Zn, and up to 17% too large at three O. With semicore potentials, which we tried afterwards, its median miss was 18%. We found none at In or H, or in a film.", "series": "Quadrupole couplings: perfect cells of amorphous Ga–Zn oxide (Ga:Zn = 5:1)", "cell": {"name": "cell 4", "atoms": "Ga60 Zn12 O102", "side_Å": 12.78, "film's_density_g/cm³": 5.2}, "⁷¹Ga": {"columns": "the atom (and its neighbours), its shortest and longest bonds in Å, C_Q in MHz in r²SCAN, LAK, HSE06 and semicore r²SCAN, and η in r²SCAN", "rows": ["0 (5 O) 1.86 2.00 -14.7 -14.7 -15.2 -15.7 0.27", "1 (5 O) 1.83 2.25 24.4 24.6 25.3 26.1 0.79", "2 (5 O) 1.90 1.96 19.3 19.4 19.9 21.2 0.39", "3 (4 O) 1.81 1.87 13.1 13.0 13.7 14.2 0.51", "4 (4 O) 1.80 1.90 -30.7 -30.8 -31.8 -33.6 0.86", "5 (4 O) 1.80 1.89 13.3 13.4 13.9 14.9 0.83", "6 (4 O) 1.83 1.88 -14.4 -14.5 -15.0 -15.8 0.65", "7 (4 O) 1.78 1.85 -13.0 -13.1 -13.6 -13.8 0.74", "8 (5 O) 1.87 2.00 7.5 7.5 -7.6 7.8 0.98", "9 (4 O) 1.81 1.90 -19.1 -19.2 -19.9 -20.6 0.44", "10 (4 O) 1.82 1.92 17.8 18.0 18.2 19.5 0.72", "11 (4 O) 1.81 1.86 -19.2 -19.1 -19.9 -20.6 0.72", "12 (5 O) 1.87 2.16 -17.1 -17.3 -17.6 -18.2 0.68", "13 (5 O) 1.92 2.04 10.4 10.4 10.8 11.3 0.49", "14 (4 O) 1.78 1.91 -22.4 -22.5 -23.5 -24.4 0.46", "15 (5 O) 1.82 2.20 23.9 24.3 24.7 25.8 0.70", "16 (4 O) 1.81 1.89 -18.3 -18.3 -19.2 -19.5 0.43", "17 (5 O) 1.84 2.06 -11.4 -11.4 -11.8 -12.5 0.64", "18 (5 O) 1.86 2.10 -8.4 -8.5 -8.6 -9.1 0.92", "19 (5 O) 1.79 2.08 -11.6 -11.6 -12.2 -13.5 0.75", "20 (4 O) 1.80 1.88 13.5 13.5 14.0 15.3 0.27", "21 (4 O) 1.81 1.93 19.7 19.7 20.8 21.6 0.13", "22 (5 O) 1.89 2.01 -16.7 -16.9 -17.3 -17.6 0.57", "23 (4 O) 1.82 1.91 15.8 15.8 16.3 17.2 0.79", "24 (5 O) 1.84 2.03 -8.6 -8.6 -8.9 -8.4 0.85", "25 (4 O) 1.81 1.86 -21.3 -21.4 -22.2 -23.6 0.28", "26 (4 O) 1.83 1.89 18.2 18.2 18.7 19.3 0.72", "27 (4 O) 1.83 1.86 9.1 9.0 9.5 9.8 0.31", "28 (4 O) 1.82 1.86 -13.0 -13.0 -13.5 -14.8 0.84", "29 (5 O) 1.87 2.18 22.0 22.2 22.7 24.7 0.44", "30 (5 O) 1.83 1.98 -6.8 -6.7 -7.0 -7.2 0.40", "31 (4 O) 1.82 1.88 14.0 14.1 14.5 14.9 0.26", "32 (4 O) 1.83 1.90 27.0 26.9 27.8 29.0 0.53", "33 (5 O) 1.87 2.07 -20.5 -20.8 -21.4 -22.3 0.38", "34 (5 O) 1.91 2.06 -5.7 -5.6 -5.8 -6.2 0.39", "35 (5 O) 1.90 1.96 5.2 5.2 5.4 5.7 0.61", "36 (4 O) 1.83 1.87 12.6 12.7 13.1 13.8 0.38", "37 (5 O) 1.93 1.99 22.8 23.0 23.5 24.9 0.39", "38 (5 O) 1.83 2.18 -10.7 -10.8 -11.2 -11.8 0.87", "39 (4 O) 1.82 1.85 7.2 7.2 7.3 8.0 0.91", "40 (4 O) 1.82 1.89 -14.7 -14.6 -15.2 -15.6 0.75", "41 (4 O) 1.75 1.91 -25.9 -25.8 -27.1 -28.2 0.44", "42 (5 O) 1.92 1.97 22.4 22.4 22.8 24.4 0.32", "43 (4 O) 1.84 1.89 12.2 12.2 12.7 13.6 0.63", "44 (5 O) 1.85 2.02 11.5 11.6 12.0 12.3 0.90", "45 (4 O) 1.84 1.96 30.9 31.1 31.6 33.8 0.54", "46 (4 O) 1.80 1.88 26.9 27.0 28.0 29.5 0.66", "47 (5 O) 1.82 2.31 23.6 23.8 24.4 25.1 0.23", "48 (6 O) 1.92 2.01 2.6 2.7 2.8 -2.8 0.86", "49 (5 O) 1.85 2.20 19.6 19.6 20.0 21.4 0.27", "50 (4 O) 1.83 1.87 -17.1 -17.0 -17.7 -18.3 0.84", "51 (4 O) 1.84 1.87 14.7 14.7 15.1 16.6 0.18", "52 (4 O) 1.82 1.96 25.5 25.8 26.2 27.5 0.85", "53 (4 O) 1.80 1.89 17.0 17.1 17.6 18.3 0.40", "54 (5 O) 1.83 2.05 13.4 13.7 13.9 14.4 0.29", "55 (5 O) 1.87 2.03 -21.2 -21.3 -21.8 -22.5 0.45", "56 (4 O) 1.83 1.87 14.7 14.5 14.9 15.8 0.13", "57 (5 O) 1.83 2.19 19.8 19.9 20.2 21.4 0.55", "58 (5 O) 1.89 1.99 8.6 8.6 8.9 9.3 0.65", "59 (5 O) 1.81 2.13 19.8 20.2 20.5 21.5 0.45"], "mean_size_of_C_Q_MHz": {"all": {"r²SCAN": 16.4, "LAK": 16.4, "HSE06": 16.9, "semicore r²SCAN": 17.8}, "the 31 with 4 O": {"r²SCAN": 17.8, "LAK": 17.8, "HSE06": 18.5, "semicore r²SCAN": 19.4}, "the 28 with 5 O": {"r²SCAN": 15.3, "LAK": 15.4, "HSE06": 15.8, "semicore r²SCAN": 16.5}}}, "⁶⁷Zn": {"columns": "the atom (and its neighbours), its shortest and longest bonds in Å, C_Q in MHz in r²SCAN, LAK, HSE06 and semicore r²SCAN, and η in r²SCAN", "rows": ["60 (4 O) 1.86 2.06 -28.6 -28.8 -29.9 -29.2 0.14", "61 (3 O) 1.88 1.92 49.3 50.3 49.7 50.7 0.28", "62 (4 O) 1.92 2.24 -20.2 -20.5 -20.9 -21.7 0.94", "63 (5 O) 1.95 2.33 -13.0 -13.3 -13.2 -14.1 0.96", "64 (4 O) 1.93 2.07 20.4 20.9 20.7 21.2 0.79", "65 (5 O) 2.01 2.13 -8.9 -9.2 -9.2 8.9 0.93", "66 (4 O) 1.92 2.20 45.1 46.2 45.5 46.8 0.57", "67 (4 O) 1.94 2.11 23.2 23.8 23.6 23.7 0.80", "68 (5 O) 2.01 2.17 14.8 15.2 14.8 15.2 0.73", "69 (4 O) 1.91 2.04 37.5 38.1 37.5 39.0 0.48", "70 (4 O) 1.97 2.07 -11.5 -11.7 -11.7 -11.8 0.63", "71 (4 O) 1.93 2.05 -9.7 -9.7 -10.0 -10.3 0.49"], "mean_size_of_C_Q_MHz": {"all": {"r²SCAN": 23.5, "LAK": 24.0, "HSE06": 23.9, "semicore r²SCAN": 24.4}, "the 8 with 4 O": {"r²SCAN": 24.5, "LAK": 25.0, "HSE06": 25.0, "semicore r²SCAN": 25.5}, "the 3 with 5 O": {"r²SCAN": 12.3, "LAK": 12.6, "HSE06": 12.4, "semicore r²SCAN": 12.7}}}, "¹⁷O": {"columns": "the atom (and its neighbours), its shortest and longest bonds in Å, C_Q in MHz in r²SCAN, LAK, HSE06 and semicore r²SCAN, and η in r²SCAN", "rows": ["72 (Ga3) 1.80 1.93 6.05 5.63 6.26 6.07 0.11", "73 (Ga3) 1.82 1.95 4.83 4.52 5.02 4.84 0.45", "74 (Ga2Zn) 1.85 1.92 4.68 4.24 4.91 4.69 0.62", "75 (Ga3) 1.83 1.93 4.48 4.14 4.69 4.50 0.66", "76 (Ga3) 1.80 1.88 4.61 4.36 4.79 4.64 0.56", "77 (Ga3) 1.91 2.05 4.52 4.39 4.59 4.53 0.30", "78 (Ga4) 1.85 2.18 4.17 4.03 4.25 4.18 0.76", "79 (Ga2Zn) 1.83 2.05 4.85 4.48 5.08 4.85 0.34", "80 (Ga3Zn) 1.96 2.06 -2.76 -2.66 -2.86 -2.78 0.27", "81 (Ga3Zn) 1.87 2.12 -2.34 -2.19 -2.45 -2.36 0.46", "82 (Ga3) 1.85 2.08 4.43 4.22 4.58 4.44 0.91", "83 (Ga2Zn) 1.85 1.96 -4.08 -3.92 -4.21 -4.11 0.70", "84 (Ga3) 1.87 1.98 5.13 4.86 5.29 5.14 0.49", "85 (Ga3Zn) 1.85 2.04 -2.97 -2.87 -3.07 -2.99 0.94", "86 (Ga2Zn2) 1.82 2.24 2.72 2.57 2.83 2.72 0.34", "87 (Ga3) 1.83 1.88 5.41 5.06 5.61 5.43 0.55", "88 (Ga3) 1.86 1.91 5.43 5.13 5.59 5.44 0.30", "89 (Ga2Zn) 1.84 1.99 6.14 5.80 6.30 6.15 0.37", "90 (Ga3) 1.84 2.03 4.31 -4.07 4.46 -4.32 1.00", "91 (Ga3) 1.85 1.98 6.12 5.75 6.35 6.14 0.44", "92 (Ga3) 1.85 2.00 4.22 3.97 4.38 4.24 0.65", "93 (Ga2Zn) 1.82 2.06 -3.39 -3.19 -3.55 -3.40 0.43", "94 (Ga3) 1.84 1.96 5.31 4.87 5.54 5.33 0.41", "95 (Ga3) 1.82 2.07 5.75 5.46 5.87 5.76 0.17", "96 (Ga3) 1.87 1.90 6.24 5.90 6.42 6.27 0.51", "97 (Ga2Zn) 1.83 2.05 5.21 4.88 5.37 5.22 0.60", "98 (Ga3) 1.88 1.95 6.21 5.85 6.39 6.23 0.30", "99 (Ga3) 1.84 2.03 5.45 5.07 5.70 5.46 0.30", "100 (Ga3) 1.84 1.98 5.38 4.97 5.60 5.39 0.67", "101 (Ga3) 1.84 1.99 5.38 5.06 5.55 5.40 0.32", "102 (Ga2Zn) 1.80 2.07 -4.02 -3.78 -4.22 -4.05 0.88", "103 (Ga2Zn) 1.83 1.94 4.80 4.41 4.98 4.81 0.60", "104 (Ga3) 1.85 1.96 5.11 4.76 5.35 5.13 0.41", "105 (Ga2Zn) 1.82 1.97 5.21 4.97 5.33 5.22 0.52", "106 (GaZn2) 1.86 1.93 5.32 4.97 5.48 5.34 0.56", "107 (GaZn2) 1.81 1.95 5.18 4.75 5.37 5.19 0.51", "108 (Ga3Zn) 1.88 2.16 2.36 2.25 2.45 2.35 0.78", "109 (Ga3) 1.83 1.90 5.57 5.09 5.81 5.60 0.46", "110 (Ga2Zn) 1.82 1.93 5.75 5.42 5.89 5.77 0.25", "111 (Ga2Zn) 1.84 1.92 5.80 5.40 5.98 5.81 0.37", "112 (Ga4) 1.87 2.20 -3.05 2.90 -3.19 -3.06 0.99", "113 (Ga2Zn) 1.84 2.11 3.78 3.55 3.92 3.79 0.47", "114 (Ga3Zn) 1.92 2.25 -2.62 -2.51 -2.72 -2.63 0.33", "115 (Ga2Zn) 1.80 2.06 4.69 4.41 4.83 4.71 0.67", "116 (Ga2Zn) 1.82 2.05 5.56 5.20 5.75 5.58 0.65", "117 (Ga3) 1.85 1.91 5.49 5.13 5.66 5.51 0.12", "118 (Ga3) 1.87 1.95 4.76 4.56 4.88 4.78 0.62", "119 (Ga2Zn) 1.84 1.93 5.19 4.81 5.35 5.20 0.27", "120 (Ga3) 1.81 2.03 5.25 4.91 5.41 5.27 0.32", "121 (Ga3) 1.83 1.99 5.52 5.15 5.74 5.54 0.39", "122 (Ga2Zn) 1.82 1.97 5.80 5.35 6.01 5.82 0.39", "123 (Ga2Zn) 1.87 1.92 5.33 5.04 5.48 5.34 0.28", "124 (Ga2Zn) 1.82 2.06 4.52 4.19 4.68 4.53 0.29", "125 (Ga3) 1.87 1.91 5.66 5.31 5.87 5.67 0.38", "126 (Ga2Zn2) 1.88 2.13 2.01 -1.94 2.13 2.03 0.99", "127 (Ga2Zn) 1.78 2.11 -4.73 -4.42 -4.95 -4.76 0.69", "128 (Ga2Zn) 1.92 1.96 -3.49 -3.31 3.61 -3.50 0.99", "129 (Ga2Zn) 1.80 2.13 5.80 5.41 6.00 5.82 0.89", "130 (Ga3) 1.81 1.96 5.20 4.78 5.44 5.22 0.35", "131 (Ga3) 1.85 1.97 3.44 3.20 3.65 3.46 0.61", "132 (Ga3Zn) 1.88 2.33 3.65 3.47 3.82 3.67 0.44", "133 (Ga3) 1.86 2.06 5.09 4.83 5.24 5.10 0.64", "134 (Ga2) 1.75 1.79 4.56 4.27 4.72 4.58 0.94", "135 (Ga3) 1.87 1.94 5.27 4.94 5.48 5.29 0.53", "136 (Ga4) 1.86 2.18 3.28 3.11 3.43 3.29 0.57", "137 (Ga3) 1.85 2.06 5.31 5.00 5.45 5.32 0.27", "138 (Ga2Zn) 1.84 1.97 5.61 5.24 5.81 5.62 0.60", "139 (Ga3) 1.82 1.97 4.78 4.46 4.97 4.79 0.75", "140 (Ga2Zn) 1.81 2.02 5.30 4.99 5.45 5.31 0.44", "141 (Ga3) 1.82 1.96 6.06 5.70 6.23 6.08 0.36", "142 (Ga3) 1.83 2.00 4.33 4.13 4.40 4.34 0.95", "143 (Ga2Zn) 1.82 2.03 4.17 3.96 4.31 4.18 0.76", "144 (Ga3) 1.88 2.01 5.88 5.54 6.08 5.90 0.36", "145 (Ga2Zn2) 1.91 2.12 -2.32 -2.24 -2.43 -2.35 0.62", "146 (Ga3) 1.83 1.95 3.99 3.70 4.19 4.01 0.88", "147 (Ga3) 1.89 1.96 5.49 5.15 5.67 5.50 0.59", "148 (Ga3) 1.82 1.92 5.16 4.89 5.33 5.18 0.40", "149 (Ga2Zn) 1.78 2.01 4.38 4.11 4.51 4.40 0.72", "150 (Ga3Zn) 1.81 2.31 -3.58 -3.36 -3.74 -3.60 0.50", "151 (Ga3) 1.86 1.97 5.15 4.88 5.25 5.17 0.42", "152 (Ga2Zn2) 1.96 2.07 -1.92 -1.79 -1.98 -1.92 0.96", "153 (Ga3) 1.89 1.91 6.07 5.73 6.26 6.09 0.35", "154 (Ga2Zn) 1.83 1.99 5.49 5.02 5.73 5.50 0.05", "155 (Ga3) 1.85 1.94 6.72 6.31 6.90 6.74 0.21", "156 (Ga3) 1.81 2.16 5.87 5.50 6.06 5.89 0.37", "157 (Ga2Zn) 1.84 1.95 5.65 5.23 5.88 5.67 0.25", "158 (Ga3) 1.83 1.94 -4.80 -4.52 4.99 -4.82 0.97", "159 (Ga2Zn) 1.82 1.92 4.01 3.78 4.16 4.03 0.71", "160 (Ga3) 1.83 1.95 5.41 5.09 5.59 5.43 0.45", "161 (Ga3) 1.89 1.97 -4.35 -4.18 -4.49 -4.36 0.98", "162 (Ga2Zn) 1.82 2.20 4.18 3.83 4.36 4.19 0.71", "163 (Ga3) 1.84 2.02 -4.80 -4.57 -4.96 -4.82 0.77", "164 (Ga3) 1.84 1.92 6.25 5.93 6.40 6.28 0.22", "165 (Ga3) 1.84 1.89 5.53 5.22 5.68 5.55 0.20", "166 (Ga2Zn) 1.83 1.93 4.82 4.48 4.97 4.82 0.84", "167 (Ga3) 1.89 1.96 4.07 3.87 4.18 4.08 0.12", "168 (Ga3) 1.87 1.95 2.88 2.64 3.04 2.88 0.64", "169 (Ga3) 1.86 1.98 6.10 5.76 6.28 6.12 0.05", "170 (Ga3Zn) 1.88 2.20 4.26 4.04 4.38 4.26 0.30", "171 (Ga3) 1.83 1.95 5.26 4.96 5.40 5.28 0.24", "172 (Ga3) 1.82 1.92 5.71 5.37 5.90 5.73 0.17", "173 (Ga3) 1.82 1.99 4.88 4.40 5.15 4.90 0.47"], "mean_size_of_C_Q_MHz": {"all": {"r²SCAN": 4.76, "LAK": 4.47, "HSE06": 4.93, "semicore r²SCAN": 4.78}, "the 86 with 3 metals": {"r²SCAN": 5.09, "LAK": 4.77, "HSE06": 5.26, "semicore r²SCAN": 5.1}, "the 15 with 4 metals": {"r²SCAN": 2.93, "LAK": 2.8, "HSE06": 3.05, "semicore r²SCAN": 2.95}}}, "run_times": ["r²SCAN ground state, with core levels and field gradients, in VASP (174 atoms): 527 s on 16 vCPUs (Intel Xeon).", "LAK ground state, with core levels and field gradients, in VASP (174 atoms): 899 s on 16 vCPUs (AMD EPYC).", "HSE06 ground state, with core levels and field gradients, in VASP (174 atoms): 3,444 s on 16 vCPUs (AMD EPYC).", "semicore r²SCAN ground state, with core levels and field gradients, in VASP (174 atoms): 2,312 s on 16 vCPUs (Intel Xeon)."]}